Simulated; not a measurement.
{"formula": "BeInF3", "space_group": "Pnma", "property": "Bader charges", "method": {"name": "r²SCAN, with Bader's analysis of the density", "program": "our DFT code", "known_error": "In our tests on over 100 crystals, our DFT code's and VASP's mean charges of an element differed by 0.01 e in the median, and by about 0.3 e at most, in perchlorates, where our DFT code's match a calculation with all the electrons."}, "notes": ["A Bader charge is not an oxidation state: in a salt it's usually smaller, and in an alloy it also counts how the atoms share the space.", "Our own script averages the atoms' charges, and gives any maximum of the density on a bond between two like atoms of a non-metal or metalloid to those atoms.", "The remaining notes are on the crystal's structure and ground state.", "The gap of a halide in r²SCAN is typically 25 to 35% too narrow, by our tests."], "structure": {"cell": {"a": 4.67, "b": 11.268, "c": 5.527}, "sites": [["Be", "4c", 0.0487, 0.25, 0.4164], ["In", "4a", 0, 0, 0], ["F", "4c", 0.3782, 0.25, 0.3358], ["F", "8d", 0.0123, 0.634, 0.4553]], "relaxed_in": "r²SCAN", "starting_structure": "a calculated one from the Alexandria database"}, "values": {"mean_charges_e": {"Be": 1.78, "In": 0.94, "F": -0.91}, "mean_basin_volumes_Å3": {"Be": 1.3, "In": 25.2, "F": 15.4}}, "ground_state": {"method": "r²SCAN", "program": "our DFT code", "energy_above_hull_meV_per_atom": 72, "magnetic_order": "none"}, "run_times": {"this_property": ["Our DFT code, r²SCAN single point with Bader charges (20 atoms, 144 k-points): 33 s on 4 vCPUs (Intel Xeon)."]}}